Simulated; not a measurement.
{"formula": "SrLaCoO4", "space_group": "Cmcm", "property": "band gap under pressure", "method": {"name": "r²SCAN+U (U = 2.3 eV on Co), from cells of slightly less and more volume with the shape and atoms relaxed, at 0 K", "program": "dft", "known_error": "In our tests of r²SCAN on nine mostly stiff crystals without moments, the gap's dE/d ln V was on average 1.0 eV from the measured one and its dE/dP 7 meV per GPa, though a soft crystal's error per GPa can be many times that."}, "notes": ["The remaining notes are on the crystal's structure and ground state.", "In a compound of low-spin Fe, Co or Ni without moments, the gap in r²SCAN+U can be too wide as well as too narrow."], "caution": "Some of these results are doubtful; see the notes after them.", "structure": {"cell": {"a": 5.367, "b": 12.319, "c": 5.379}, "sites": [["Sr", "4c", 0, 0.1067, 0.25], ["La", "4c", 0, 0.3859, 0.25], ["Co", "4c", 0, 0.7499, 0.25], ["O", "4c", 0, 0.5837, 0.25], ["O", "4c", 0, 0.9069, 0.25], ["O", "8d", 0.25, 0.25, 0]], "relaxed_in": "r²SCAN+U (U = 2.3 eV on Co)", "starting_structure": "a calculated one from the Materials Project"}, "values": {"gap_slope_with_pressure_meV_per_GPa": -0.4, "gap_slope_with_log_volume_eV": 0.07, "least_direct_gap_slope_with_log_volume_eV": 0.04, "hydrostatic_bulk_modulus_GPa": 162}, "ground_state": {"method": "r²SCAN+U", "program": "dft", "energy_above_hull_meV_per_atom": 11, "band_gap_eV": 1.29, "magnetic_order": "none"}, "notes_on_the_results": {"notes": ["With 2% less and more volume (steps of 0.02 in ln V), and the shape and atoms relaxed, the pressure changes by +3.39 and −3.09 GPa, which is a bulk modulus of 162 GPa. Each 1% of volume changes a by 0.33%, b by 0.35% and c by 0.32%.", "The r²SCAN+U gap changes by −2 meV when squeezed and by +1 meV when stretched, so dE/d ln V is 0.07 eV and dE/dP is −0.4 meV per GPa.", "The least direct gap changes by −1 meV when squeezed and by 0 meV when stretched, so its dE/d ln V is 0.04 eV and its dE/dP is −0.2 meV per GPa.", "A slope of under 1 eV in the volume is within the method's error, so even its sign is unsure.", "The remaining notes are on the crystal's structure and ground state.", "The crystal's relaxation began in space group C222_1 with 14 atoms in the primitive cell, and ended within 0.03 Å of the higher symmetry of space group Cmcm.", "The crystal lies 11 meV per atom above another structure of this formula, one from our own calculations in space group C2/m."]}, "run_times": {"this_property": ["r²SCAN+U relaxation in a fixed cell, 7 runs (14 atoms, 200 k-points): from 13 s (3 steps) to 27 s (4 steps) on 16 vCPUs (AMD EPYC), summing to 2.4 min.", "r²SCAN+U single point with band energies, 3 runs (14 atoms, 200 k-points, bands at 64 k-points): 14 to 30 s each on 16 vCPUs, summing to 59 s.", "Together these used 55 vCPU-minutes."]}}